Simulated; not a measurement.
{"material": "amorphous HfO₂", "defect": "P in place of O", "method": "These results are calculated by density functional theory, in the hybrid HSE06 unless a key names another functional. The film is modelled by 6 periodic cells, with no surface, which were chosen from 12 for a low energy and a wide gap. First the learned potential PET-MAD-S 1.6 quenched them from the melt at about 70 K/ps, with springs to keep hot anions from pairing. r²SCAN then aged each by keeping whichever of over 100 local disturbances lowered it, and r²SCAN+rVV10 relaxed it to zero stress. Plain r²SCAN then relaxed its atoms once more. Each site is a random O atom of a cell. The film only relaxes about the defect, and isn't melted or annealed with it, so an impurity that was there during growth may be bonded otherwise. Our plane-wave PAW DFT code relaxed each charge at fixed volume and spin, first in r²SCAN (500 eV) from distorted starts and from the neighbouring charges' structures, and then in HSE06 (450 eV) from the best of those, at Γ. Spin–orbit coupling and zero-point motion are left out. Charged cells have Kumagai and Oba's correction, and vertical levels that of Gake et al., both in our own code, with the film's dielectric constants from perturbation theory in r²SCAN, at Γ in one to three of its cells.", "known_error": "In our tests, mostly on vacancies, H and main-group guests in oxides and nitrides, a site's thermodynamic level in HSE06 moved by 0.05 eV in VASP at the same structures (root mean square), by 0.2 in a cell four times as large, and by 0.2 with 60% more starts, which moved a mean of six sites by 0.1. Most hardly moved, and a few by 1 eV or more. Those starts moved HSE06's vertical levels by 0.4 eV, and formation energies in both HSE06 and r²SCAN by 0.2, apart from two sites in Si₃N₄. Where we compared them, HSE06's gaps of such cells lay from about 1.5 eV under measured ones (SiO₂ and AlN) to about 1 over (Nb₂O₅), so whether a level near an edge is in a real film's gap isn't settled.", "check_against_measurements": "In HSE06, eleven vertical levels in amorphous oxides were 0.9 eV from measured absorption, photoemission and detrapping energies (root mean square), which misses our bar of 0.6, though an absorption also has the attraction that these leave out. The error in a change was 1.2 eV, against 2.1 for predicting none. HSE06's thermodynamic levels in two silicate glasses failed against redox potentials in melts: under 80% of pairs were in order, and changes were worse than predicting none. A melt compensates each charge and these cells don't, and the errors follow the defect's charge, by about 1 eV for each unit.", "definitions": "A level is the Fermi level at which two relaxed charges are equal in energy, whatever barrier lies between them. A vertical level keeps the atoms of its first charge, and has no attraction between electron and hole. Each method's edges are its own highest filled and lowest empty levels of the same cell with nothing added. They can be tail states, and they and the film's own traps can lie on the miscoordinated atoms that a fast quench leaves. U is the level at which a charge gains an electron less that at which it loses one. It is given only at sites where every carrier is on or beside the defect, so its mean needn't be the difference of the mean levels. A carrier counts as spread if under about half of it lies in a sphere of 15 atoms' volume. So small a cell can't hold a shallow, hydrogen-like state. A state with no unpaired electron is spin-restricted. Each method has its own state of each charge, which is the lowest that it found, except that one with a spread carrier has to be 0.7 eV lower to count, and one with a carrier trapped elsewhere 0.5 eV. Charges that weren't tried can be lower, as the film itself can trap further carriers. A bond is any contact within 0.45 Å of the covalent radii's sum that no third atom bridges at over 80°. Formation energies have the Fermi level at the method's own valence edge, and exchange atoms with black P and O₂ molecules. They leave out what the glass itself gained, where undoing the defect shows a gain. An atom's spin or share is that in its Voronoi cell.", "charges_tried": ["+1", "0", "−1"], "site": "6 of 6", "place_angstrom": [10.13, 9.39, 6.61], "bonds_of_the_O_that_was_there_in_r2scan": "Hf at 2.00, Hf at 2.14, Hf at 2.15, Hf at 2.81 Å", "the_host_cells_atoms_by_number_of_bonds_in_r2scan": {"Hf": {"5": 1, "6": 12, "7": 19, "8": 4}, "O": {"2": 3, "3": 42, "4": 25, "5": 2}}, "structure_before_relaxing_made_from_the_r2scan_host": {"lattice_angstrom": [[11.318, 0.218, -0.187], [0.216, 10.967, -0.018], [-0.187, -0.018, 10.689]], "positions_angstrom": {"Hf1": [10.1, 7.27, 6.88], "Hf2": [10.08, 7.34, -0.16], "Hf3": [4.22, 4.71, 1.27], "Hf4": [3.18, 8.56, 7.41], "Hf5": [4.3, 5.72, 5.97], "Hf6": [0.74, 1.91, 9.26], "Hf7": [3.31, 7.65, 10.53], "Hf8": [9.92, 6.94, 3.65], "Hf9": [4.31, 1.42, 3.61], "Hf10": [8.03, 4.73, 6.18], "Hf11": [7.99, 10.23, 10.1], "Hf12": [1.18, 5.61, 9.34], "Hf13": [7.8, 1.91, 4.42], "Hf14": [5.63, 3.45, 8.88], "Hf15": [8.94, 9.8, 5.06], "Hf16": [10.22, 3.78, 3.94], "Hf17": [-0.33, 9.79, 8.67], "Hf18": [8.78, 4.35, 9.51], "Hf19": [6.71, 10.39, 2.45], "Hf20": [6.57, 7.14, 8.35], "Hf21": [2.04, 3.28, 3.38], "Hf22": [1.45, 6.5, 2.17], "Hf23": [1.15, 5.49, 5.66], "Hf24": [7.9, 4.55, 2.11], "Hf25": [3.75, 8.6, 3.21], "Hf26": [6.62, 7.55, 4.53], "Hf27": [10.22, 2.08, 1.03], "Hf28": [1.9, 0.21, 1.03], "Hf29": [3.78, 1.9, 6.77], "Hf30": [4.54, -0.04, 9.56], "Hf31": [0.54, 1.5, 5.99], "Hf32": [6.94, 7.34, 1.05], "Hf33": [6.18, 10.42, 6.59], "Hf34": [1.08, 9.06, 5.13], "Hf35": [10.05, 9.96, 1.89], "Hf36": [8.76, 1.84, 7.6], "O37": [9.69, 5.17, 2.56], "O38": [3.11, 9.21, 5.15], "O39": [9.78, 5.43, 5.28], "O40": [1.72, 8.12, 3.36], "O41": [7.88, 0.41, 6.14], "O42": [3.01, 9.28, 1.21], "O43": [3.91, 9.16, 9.28], "O44": [-0.02, 0.03, 1.91], "O45": [1.46, 3.71, 9.03], "O46": [4.67, 6.93, 7.61], "O47": [5.22, 1.12, 5.49], "O48": [6.82, 5.11, 8.75], "O49": [8.09, 9.11, 1.48], "O50": [5.84, 8.35, 2.53], "O51": [0.67, 3.43, 5.29], "O52": [7.43, 2.56, 8.99], "O53": [6.85, 9.63, 4.55], "O54": [2.89, 4.73, 4.82], "O55": [10.83, 1.2, 7.48], "O56": [6.56, 8.44, 6.69], "O57": [8.64, 3.49, 0.59], "O58": [6.64, 10.46, 8.54], "O59": [4.18, 3.32, 2.84], "O60": [8.41, 6.46, 7.53], "O61": [6.31, 1.42, 3.07], "O62": [10.65, 7.96, 8.67], "O63": [4.65, 7.15, 4.48], "O64": [10.56, 7.67, 1.81], "O65": [8.84, 0.55, 0.82], "O66": [4.28, 10.51, 7.26], "O67": [7.81, 4.04, 4.18], "O68": [8.43, 6.07, 0.42], "O69": [6.09, 5.48, 1.71], "O70": [6.28, 10.68, 0.41], "O71": [13.85, 1.58, 2.38], "O72": [8.97, 2.56, 2.78], "O73": [8.68, 7.77, 5.19], "O74": [9.27, 3.87, 7.57], "O75": [4.69, 10.48, 3.01], "O76": [0.48, 5.53, 3.71], "O77": [0.31, 5.68, 7.47], "O78": [3.1, 5.57, 10.33], "O79": [8.67, 10.98, 3.39], "O80": [-0.68, 5.29, -0.74], "O81": [1.95, 1.55, 7.47], "O82": [4.43, 3.86, 7.11], "O83": [10.03, 2.55, 9.59], "O84": [2.17, 4.61, 1.87], "O85": [4.95, 3.51, 10.67], "O86": [4.87, 1.65, 8.45], "O87": [10.4, 9.15, 3.78], "O88": [9.76, 2.22, 5.3], "O89": [2.78, 1.97, 4.98], "O90": [3.51, 6.84, 1.9], "O91": [2.57, 6.8, 6.28], "O92": [0.65, 10.94, 4.84], "O93": [10.21, 9.42, -0.15], "O94": [1.0, 6.91, 0.3], "O95": [5.38, 7.29, 10.3], "O96": [8.98, 0.03, 8.69], "O97": [7.32, 2.83, 6.29], "O98": [11.37, 7.46, 5.24], "O99": [12.01, 2.19, 11.05], "O100": [2.2, 7.41, 8.86], "O101": [0.15, 2.76, 2.81], "O102": [7.8, 8.15, 9.74], "O103": [3.03, 0.9, 10.38], "O104": [7.86, 6.76, 3.06], "O105": [1.33, 9.34, 7.2], "O106": [0.72, -0.22, 9.83], "O107": [6.39, 5.84, 5.77], "P108": [10.13, 9.39, 6.61]}}, "gap_in_hse06_ev": 5.61, "gap_in_r2scan_ev": 4.49, "levels": [{"charges": "+1/0", "above_valence_edge_in_hse06_ev": 3.9, "below_conduction_edge_in_hse06_ev": 1.71, "above_valence_edge_in_r2scan_ev": 3.04}, {"charges": "0/−1", "above_valence_edge_in_hse06_ev": 2.72, "below_conduction_edge_in_hse06_ev": 2.89, "above_valence_edge_in_r2scan_ev": 1.93}, {"charges": "+1/−1", "above_valence_edge_in_hse06_ev": 3.31, "below_conduction_edge_in_hse06_ev": 2.3, "above_valence_edge_in_r2scan_ev": 2.49}], "vertical_levels": [{"from_charge": "+1", "to_charge": "0", "above_valence_edge_in_hse06_ev": 4.85, "below_conduction_edge_in_hse06_ev": 0.76}, {"from_charge": "0", "to_charge": "+1", "above_valence_edge_in_hse06_ev": 2.87, "below_conduction_edge_in_hse06_ev": 2.74}, {"from_charge": "0", "to_charge": "−1", "above_valence_edge_in_hse06_ev": 4.82, "below_conduction_edge_in_hse06_ev": 0.79}, {"from_charge": "−1", "to_charge": "0", "above_valence_edge_in_hse06_ev": 1.4, "below_conduction_edge_in_hse06_ev": 4.21}], "u_by_charge_in_hse06_ev": {"0": -1.18}, "states_in_hse06": [{"charge": "+1", "unpaired_electrons": 0, "carriers": "on or beside the defect", "lowest_of_the_charges_tried_at_fermi_levels": "below 3.31 eV", "formation_energy_in_r2scan_ev": 4.66, "correction_included_in_hse06_ev": 0.17, "bonds_of_the_added_P": "O at 1.68, Hf at 2.53, Hf at 2.55, Hf at 2.84 Å", "new_bonds_between_anions": ["O96–P108 at 1.68 Å"], "unpaired_electrons_tried_in_either_method": [0, 2], "starts": {"HSE06": 1, "r²SCAN": 15}, "largest_force_ev_per_angstrom": 0.023, "relaxed_positions_of_atoms_that_moved_over_0.15_angstrom": {"Hf1": [10.03, 7.12, 6.94], "Hf2": [10.04, 7.22, -0.08], "Hf4": [3.42, 8.54, 7.29], "Hf11": [8.1, 10.12, 10.02], "Hf17": [0.58, 9.04, 9.05], "O43": [4.03, 9.09, 9.21], "O46": [4.6, 6.76, 7.7], "O55": [10.78, 1.67, 7.47], "O56": [6.24, 8.4, 6.67], "O57": [8.52, 3.39, 0.62], "O60": [8.27, 6.49, 7.46], "O62": [10.74, 7.5, 8.77], "O65": [8.94, 0.45, 0.7], "O70": [6.42, 10.61, 0.35], "O76": [0.45, 5.68, 3.76], "O80": [-0.68, 5.13, -0.53], "O93": [10.33, 9.3, -0.21], "O96": [8.97, -0.06, 8.4], "O98": [11.34, 7.59, 5.41], "O100": [2.09, 7.6, 8.93], "O103": [3.28, 0.81, 10.6], "O105": [1.52, 9.25, 7.17], "O106": [0.91, -0.23, 9.83], "P108": [10.03, 9.94, 7.3]}}, {"charge": "0", "unpaired_electrons": 1, "carriers": "on or beside the defect", "formation_energy_in_r2scan_ev": 7.71, "bonds_of_the_added_P": "O at 1.82, Hf at 2.46, Hf at 2.52, Hf at 2.72 Å", "new_bonds_between_anions": ["O96–P108 at 1.82 Å"], "atoms_with_most_spin": [{"atom": "P108", "spin": 0.29}, {"atom": "Hf1", "spin": 0.14, "from_the_added_atom_angstrom": 2.7, "bonds": "O at 1.97, O at 2.02, O at 2.09, O at 2.17, O at 2.25, O at 2.39, P at 2.72 Å"}, {"atom": "Hf15", "spin": 0.13, "from_the_added_atom_angstrom": 2.5, "bonds": "O at 2.04, O at 2.04, O at 2.07, O at 2.14, O at 2.18, P at 2.46 Å"}, {"atom": "O96", "spin": 0.12, "from_the_added_atom_angstrom": 1.8, "bonds": "P at 1.82, Hf at 2.05, Hf at 2.12 Å"}], "other_minima": [{"uncorrected_energy_over_this_in_hse06_ev": 0.25, "unpaired_electrons": 1}], "unpaired_electrons_tried_in_either_method": [1], "starts": {"HSE06": 2, "r²SCAN": 22}, "largest_force_ev_per_angstrom": 0.026, "relaxed_positions_of_atoms_that_moved_over_0.15_angstrom": {"Hf4": [3.39, 8.54, 7.28], "Hf11": [8.1, 10.14, 10.02], "Hf17": [0.53, 9.07, 9.02], "O41": [7.79, 0.51, 6.02], "O46": [4.6, 6.79, 7.7], "O55": [10.78, 1.69, 7.48], "O56": [6.25, 8.39, 6.65], "O57": [8.5, 3.39, 0.62], "O58": [6.68, 10.32, 8.5], "O60": [8.28, 6.51, 7.46], "O62": [10.74, 7.5, 8.77], "O70": [6.42, 10.61, 0.36], "O80": [-0.68, 5.14, -0.52], "O93": [10.32, 9.31, -0.2], "O96": [8.92, 0.07, 8.51], "O100": [2.07, 7.62, 8.92], "O103": [3.28, 0.81, 10.61], "O105": [1.5, 9.27, 7.18], "O106": [0.9, -0.22, 9.83], "P108": [9.92, 9.89, 7.32]}}, {"charge": "−1", "unpaired_electrons": 0, "lowest_of_the_charges_tried_at_fermi_levels": "above 3.31 eV", "formation_energy_in_r2scan_ev": 9.64, "correction_included_in_hse06_ev": -0.02, "bonds_of_the_added_P": "Hf at 2.53, Hf at 2.54, Hf at 2.59, Hf at 2.98 Å", "unpaired_electrons_tried_in_either_method": [0], "starts": {"HSE06": 1, "r²SCAN": 9}, "largest_force_ev_per_angstrom": 0.04, "relaxed_positions_of_atoms_that_moved_over_0.15_angstrom": {"Hf1": [10.02, 7.08, 6.92], "Hf2": [10.04, 7.15, -0.06], "Hf4": [3.34, 8.63, 7.33], "Hf6": [0.58, 1.84, 9.2], "Hf11": [8.08, 10.05, 9.86], "Hf12": [1.05, 5.53, 9.38], "Hf14": [5.48, 3.61, 8.91], "Hf17": [0.44, 9.03, 8.98], "Hf18": [8.58, 4.36, 9.54], "Hf20": [6.54, 7.35, 8.34], "Hf33": [6.47, 10.44, 6.8], "Hf36": [8.61, 1.93, 7.55], "O41": [7.93, 0.53, 5.87], "O43": [3.68, 9.24, 9.29], "O48": [6.64, 5.3, 8.98], "O52": [7.29, 2.85, 8.92], "O53": [6.99, 9.65, 4.45], "O55": [10.67, 1.52, 7.42], "O56": [6.42, 8.43, 6.48], "O57": [8.52, 3.4, 0.57], "O58": [6.35, 9.43, 8.71], "O60": [8.24, 6.44, 7.45], "O62": [10.76, 7.38, 8.79], "O65": [8.96, 0.41, 0.56], "O66": [4.44, 10.54, 7.32], "O68": [8.39, 5.93, 0.5], "O70": [6.47, 10.65, 0.33], "O74": [9.14, 3.97, 7.59], "O77": [0.35, 5.49, 7.44], "O79": [8.75, 10.98, 3.22], "O80": [-0.7, 5.06, -0.5], "O83": [9.88, 2.44, 9.57], "O88": [9.78, 2.32, 5.19], "O92": [0.56, 10.9, 4.96], "O93": [10.34, 9.25, -0.23], "O95": [5.31, 7.43, 10.39], "O96": [7.43, 0.42, 8.37], "O100": [2.0, 7.56, 8.89], "O102": [7.95, 7.92, 9.88], "O103": [3.26, 0.76, 10.64], "P108": [9.68, 9.61, 7.39]}}]}